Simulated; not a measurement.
{"kind": "a ferroelectric domain wall in a random alloy", "material": "Al₀.₇₄₁Ca₀.₁₃₀Si₀.₁₃₀N", "phase": "wurtzite (P6₃mc), whose non-polar parent has flat hexagonal layers. That phase is assumed, and needn't be the stable one, nor switch in practice", "condition": "on its own relaxed lattice", "wall": "180° wall on (10-10), the zigzag inversion boundary IDB*", "method": "Plane-wave PAW DFT at 0 K, with no applied field and no zero-point energy, in the DFT code, whose builds are named with the runs below. The main method is r²SCAN+rVV10, on whose forces the structures were relaxed. The periodic cell has 216 sites and two walls, and is 25 Å long. It holds one random arrangement (number 1), with the guests spread evenly over the planes, and its lattice is the single domain's, relaxed in the host's shape. The wall's energy is the mean of four walls, from two cells in which the domains have changed places, so that the alloy's local preference for either domain cancels. One wall was then put at four places, 2.7 Å apart, which climbing elastic bands join, with the wall held flat, so that all the rows of atoms in one plane reverse together. A wall that moves row by row meets lower barriers. The learned potential PET-MAD proposed starts and steps. It relaxed 6 shaken copies of each single domain, 11 of each place of the wall and several starting paths for each band, and DFT tried the lowest. A copy of a single domain in which a row had reversed wasn't counted, though in a rich alloy one can be lower. The values in r²SCAN, PBEsol, LDA and HSE06 are single points on the main method's structures, stretched as each one's lattice of the pure host is, which tend to agree better than separate relaxations would. In a rich alloy the pure host's stretch leaves the other methods under stress. The DFT code's energies are on a shifted 2×2×1 k-mesh, at a cutoff of 540 eV (510 in HSE06). Its search for lower electronic states was on for each of those points, which were closed shells, without spin.", "numerical_checks": "One arrangement in a small cell is only a sample. Along one series of AlScN the wall's energy strayed from a smooth trend by up to about 20%. Barriers hold only for the cell that is named, since in AlN eight lone defects' effects on one changed by 100% of their mean size, on average, in a cell of twice the area.", "series": ["The 180° wall on (10-10), the zigzag inversion boundary IDB*, in AlN alloyed with Ca and Si in the ratio 1:1, in arrangement 1, changing the share of its Al that is replaced", "The 180° wall on (10-10), the zigzag inversion boundary IDB*, in AlN with about 25% of its Al replaced, in arrangement 1, changing the guests"], "lab_check": "No measured barrier or binding energy was found, nor any directly measured wall energy, so those are unchecked. The main method met five of six marks on walls' structure and gap, which were set beforehand. At GaN's (10-10) wall one domain's Ga layers lie 7.5 pm along c from the other's N layers, against a measured 8 ± 1 (7% less), and the wall expands by 4.7 pm, against 0 ± 4, which is the miss (1.7% of the planes' spacing; Labat et al., doi:10.1021/acsnano.5b03857). That plane is lower than (11-20), as is seen. The gap there is unchanged within 0.4%, where luminescence suggests a fall of 0.55% (arXiv:1607.04036). That met its mark only barely, so small changes of a gap shouldn't be trusted. In GaN with 31% Sc, the steps between facing columns are 2% larger for the metals, and 15% smaller for N, than those imaged in a film that its authors modelled at that share (arXiv:2312.08645).", "wall_energy_mJ_per_m2": {"r²SCAN+rVV10": 163, "r²SCAN": 155, "PBEsol": 156, "LDA": 165, "HSE06": 154}, "mean_barrier_of_the_three_steps_in_both_directions_mJ_per_m2": {"r²SCAN+rVV10": 599, "r²SCAN": 597, "PBEsol": 554, "LDA": 578, "HSE06": 598}, "agreement": "The methods agree on the sign of the wall's energy, and span 7% of the largest value. The methods agree on the sign of the mean barrier to one step of the wall, and span 8% of the largest value.", "frame": "The wall lies in the xy plane, with the domain A above it and B below, and a step moves it upwards, so that B grows. From the non-polar parent, A's cations are shifted against its anions towards +x, and B's towards −x, and at a 90° wall both towards +z as well. A row is a line of atoms along x.", "steps": [{"band": 1, "cations_in_the_rows_that_reverse": {"Ca": 2, "Al": 10, "Si": 2}, "barrier_upwards_and_downwards_eV": {"r²SCAN+rVV10": [3.341, 4.031], "r²SCAN": [3.334, 3.984], "PBEsol": [3.068, 3.761], "LDA": [3.141, 3.88], "HSE06": [3.285, 3.969]}}, {"band": 2, "cations_in_the_rows_that_reverse": {"Al": 8, "Ca": 2, "Si": 2}, "barrier_upwards_and_downwards_eV": {"r²SCAN+rVV10": [4.381, 3.809], "r²SCAN": [4.368, 3.824], "PBEsol": [4.079, 3.559], "LDA": [4.217, 3.668], "HSE06": [4.353, 3.813]}}, {"band": 3, "cations_in_the_rows_that_reverse": {"Al": 9, "Ca": 2, "Si": 1}, "barrier_upwards_and_downwards_eV": {"r²SCAN+rVV10": [3.183, 2.745], "r²SCAN": [3.195, 2.756], "PBEsol": [2.952, 2.531], "LDA": [3.025, 2.589], "HSE06": [3.226, 2.767]}}], "in_r²SCAN+rVV10": {"lattice_Å": {"a": 3.167, "c": 5.039}, "shift_between_the_domains_as_a_share_of_the_pure_host's": 0.994, "wall's_area_in_the_cell_Å2": 95.7, "pure_host's_wall_energy_mJ_per_m2": 257, "bonds_and_charges": {"about": "An ion's neighbours are the counter-ions within 1.27 times the mean of its three shortest bonds.", "in_a_single_domain": {"Al": {"ions_by_number_of_neighbours": {"4": 79, "5": 1}, "shortest_mean_longest_bond_Å": [1.744, 1.908, 2.403], "least_and_most_Bader_charge": [2.48, 2.5]}, "N": {"least_and_most_Bader_charge": [-2.5, -2.26]}, "Ca": {"ions_by_number_of_neighbours": {"4": 14}, "shortest_mean_longest_bond_Å": [2.146, 2.234, 2.515], "least_and_most_Bader_charge": [1.4, 1.44]}, "Si": {"ions_by_number_of_neighbours": {"4": 14}, "shortest_mean_longest_bond_Å": [1.673, 1.787, 1.922], "least_and_most_Bader_charge": [3.11, 3.15]}}, "within_2.9_Å_of_the_walls": {"Al": {"ions_by_number_of_neighbours": {"4": 34, "5": 1}, "shortest_mean_longest_bond_Å": [1.752, 1.902, 2.147], "least_and_most_Bader_charge": [2.48, 2.52]}, "N": {"least_and_most_Bader_charge": [-2.51, -2.27]}, "Ca": {"ions_by_number_of_neighbours": {"4": 4, "5": 2}, "shortest_mean_longest_bond_Å": [2.13, 2.262, 2.693], "least_and_most_Bader_charge": [1.39, 1.44]}, "Si": {"ions_by_number_of_neighbours": {"4": 7}, "shortest_mean_longest_bond_Å": [1.667, 1.783, 1.876], "least_and_most_Bader_charge": [3.1, 3.16]}}}}, "gap_on_the_k-mesh,_which_misses_Γ,_in_a_single_domain_and_with_the_walls_eV": {"r²SCAN+rVV10": [3.78, 3.77], "HSE06": [4.57, 4.57]}, "structure_in_r²SCAN+rVV10": {"about": "The atoms within 2.9 Å of the plane where the domains were joined, in Å.", "cell": [[10.078, 0.0, 0.0], [0.0, 9.5, 0.0], [-0.101, 1.799, 24.677]], "atoms": ["Al -0.509 6.368 -1.755", "N 3.038 6.568 -1.737", "Al -0.218 -0.194 -1.867", "N 2.983 -0.124 -1.778", "Al -0.377 3.188 -1.861", "N 2.990 2.945 -1.797", "Al 4.796 6.310 -1.911", "N 7.669 6.486 -1.765", "Si 4.710 -0.072 -1.854", "N 7.867 -0.187 -1.813", "Al 4.784 3.128 -1.827", "N 7.808 3.035 -1.942", "Al 2.245 7.881 -0.819", "N 0.290 7.828 -0.822", "Al 2.224 1.472 -1.058", "N 0.325 1.510 -1.429", "Ca 1.993 4.766 -1.105", "N -0.436 4.754 -0.802", "Si 7.170 7.909 -0.951", "N 5.404 8.017 -1.016", "Al 7.300 1.488 -1.047", "N 5.394 1.362 -1.135", "Al 7.501 4.709 -0.946", "N 5.484 4.753 -1.110", "Al 0.274 7.856 1.072", "N 2.240 7.975 1.148", "Ca 0.001 1.496 0.810", "N 2.277 1.201 0.764", "Al 0.103 4.846 1.029", "N 1.884 5.095 1.028", "Al 5.254 7.872 0.945", "N 7.220 7.793 0.884", "Al 5.376 1.531 0.808", "N 7.406 1.548 0.825", "Al 5.379 4.741 0.778", "N 7.315 4.830 0.958", "Si 2.819 9.496 1.780", "N -0.484 9.208 2.042", "Ca 2.628 3.172 1.750", "N -0.313 3.347 1.975", "Al 2.786 6.337 1.872", "N -0.545 6.385 1.948", "Al 7.796 9.496 1.852", "N 4.643 9.468 1.768", "Al 7.896 3.186 1.849", "N 4.876 3.135 1.404", "Si 7.785 6.269 1.821", "N 4.676 6.289 1.754"]}, "run_times": ["r²SCAN+rVV10 relaxation of the unit cell, with starts or steps proposed by the learned potential PET-MAD, and its Berry phases (4 atoms): 26 s on 8 vCPUs (AMD EPYC).", "r²SCAN+rVV10 relaxations and elastic bands of a clean wall in the DFT code, with starts or steps proposed by the learned potential PET-MAD (36 atoms): 259 s on 8 vCPUs (AMD EPYC).", "r²SCAN+rVV10 single points, with a search for lower electronic states (36 atoms): 39 s on 8 vCPUs (AMD EPYC).", "r²SCAN+rVV10 relaxations of the alloy's two single domains, in the DFT code, with starts or steps proposed by the learned potential PET-MAD (216 atoms): 393 s on 16 vCPUs (Intel Xeon 6975P-C).", "r²SCAN+rVV10 relaxations of the alloy with the wall at one place, in the DFT code, with starts or steps proposed by the learned potential PET-MAD, 5 runs (216 atoms): 238 to 1,205 s each on 16 vCPUs (AMD EPYC, Intel Xeon).", "r²SCAN+rVV10 elastic bands of one step of the wall, in the DFT code, with starts or steps proposed by the learned potential PET-MAD, 3 runs (216 atoms): 1,184 to 4,426 s each on 16 vCPUs (AMD EPYC, Intel Xeon).", "r²SCAN+rVV10 single points, with a search for lower electronic states (216 atoms): 752 s on 16 vCPUs (Intel Xeon).", "r²SCAN relaxation of the unit cell, with starts or steps proposed by the learned potential PET-MAD, and its Berry phases (4 atoms): 22 s on 8 vCPUs (AMD EPYC).", "r²SCAN single points, with a search for lower electronic states (216 atoms): 247 s on 16 vCPUs (AMD EPYC).", "PBEsol relaxation of the unit cell, with starts or steps proposed by the learned potential PET-MAD, and its Berry phases (4 atoms): 20 s on 8 vCPUs (AMD EPYC).", "PBEsol single points, with a search for lower electronic states (216 atoms): 448 s on 16 vCPUs (Intel Xeon).", "LDA relaxation of the unit cell, with starts or steps proposed by the learned potential PET-MAD, and its Berry phases (4 atoms): 17 s on 8 vCPUs (AMD EPYC).", "LDA single points, with a search for lower electronic states (216 atoms): 405 s on 16 vCPUs (Intel Xeon).", "HSE06 relaxation of the unit cell, with starts or steps proposed by the learned potential PET-MAD (4 atoms): 19 s on 8 vCPUs (AMD EPYC).", "HSE06 single points, with a search for lower electronic states (216 atoms): 11,112 s on 16 vCPUs (Intel Xeon)."]}